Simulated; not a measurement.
{"material": "P6₃/mmc Tl(0001) on P6/mmm TaB₂(10-11)", "family": "joints between two conductors", "design": {"substrate": "TaB2", "film": "Tl", "fit": 1}, "method": "One abrupt interface between two stoichiometric slabs in vacuum, at 0 K, with the film strained to the substrate. Indices are on the axes of each space group's standard setting. Each crystal was relaxed beforehand in r²SCAN+rVV10 in VASP. The learned potential PET-MAD ranked its faces and endings, and with D3 chose the arrangement, and but for magnetic metals and some other magnets set the film's thinning and inner displacements and each slab's far face, which DFT holds as they are. r²SCAN+rVV10 in our DFT code (PAW, 480 eV, dipole correction) relaxed up to 6 Å on each side of the interface, and the same atoms of each slab alone, for up to three pairs of endings. The values are those of the pair with the highest work of separation less the cost of its two cuts, which is the potential's less what the bare slabs gain in DFT.", "check_against_measurements": {"summary": "The works were compared with published values for 30 pairs. The 6 pairs of solid elements, whose values rest on estimated surface energies, were 0.27 J/m² off (root mean square), but the 24 of a metal on a carbide, nitride or boride, mostly measured as liquid drops and then raised by 28% (the median by which the solid metals' calculated surface energies exceed their liquids' measured surface tensions), were 1.3 J/m² too high on average, and their differences hardly beat predicting none (1.15 against 1.26 J/m²). The work functions of 41 faces, nearly all of elements, were 0.31 eV off, and 0.11 eV too low on average. Works between other compounds, and the distance, are unchecked. About a fifth of the library was added after this comparison: most of its magnets, ordered alloys and semimetals, every crystal of over 24 atoms, and those with Pr, Nd or a noble gas.", "properties": {"work of separation": {"bar": "missed, with an error in a change of 1.18 J/m², against a bar of 0.45 and 1.44 for predicting no change", "least_change_taken_as_resolved": "1.45 J/m²"}, "contact potential": {"bar": "missed, with an error in a change of 0.41 eV, against a bar of 0.30 and 0.82 for predicting no change", "least_change_taken_as_resolved": "0.45 eV"}}}, "warnings": ["Nothing tests how far the two crystals would react in time, or whether this interface could be grown. Other faces, endings or oxygen contents can give very different values."], "substrate": {"formula": "TaB2", "space_group": "P6/mmm", "lattice_lengths_A": [3.082, 3.082, 3.31], "face": "(10-11)", "cells_in_the_ending": 1, "outer_planes_before_relaxing": "B, Ta at 0.3 Å, B at 0.7 Å, B at 2.1 Å", "on_the_relaxed_bare_face": "each element's outermost atom lies at a depth of 0.0 Å for B and 0.4 Å for Ta", "bare_work_function_eV": 4.51}, "film": {"formula": "Tl", "space_group": "P6_3/mmc", "lattice_lengths_A": [3.499, 3.499, 5.533], "face": "(0001)", "cells_in_the_ending": 1, "outer_planes_before_relaxing": "Tl, Tl at 2.8 Å", "note": "The lattice lengths are the unstrained crystal's, and the bare levels the strained film's.", "bare_work_function_eV": 3.68}, "fit": "5 cells of Tl(0001) on 4 of TaB₂(10-11), with [1-100] along [1-210], in 52.4 Å² and 97 atoms; the film is strained by +1.7% and −2.8% in the plane and +0.8% along its normal", "values": {"work_of_separation_J_per_m2": 1.28, "shortest_distance_across_A": 2.57, "contact_potential_eV": -0.83}, "standard_errors": {}, "definitions": {"work_of_separation_J_per_m2": "The energy to part the interface into two relaxed slabs, with the film still strained.", "shortest_distance_across_A": "The shortest distance between an atom of the substrate and one of the film.", "contact_potential_eV": "The film's work function less the substrate's, on the bare faces that join."}, "search": ["the learned potential PET-MAD, with D3's dispersion, relaxed 32 placings, and has a work of separation of 1.50 J/m² for this one", "TaB₂ ends, before relaxing and in one cell of its face, in B, Ta at 0.3 Å, B at 0.7 Å, B at 2.1 Å", "Tl ends, before relaxing and in one cell of its face, in Tl, Tl at 2.8 Å"], "other_endings": [], "bonding": "shortest distance across 2.57 Å (Tl–B, the film's atom first); contacts within 1.17 times their covalent radii and 0.7 Å of both atoms' shortest: Tl–B 1.9 per nm² at 2.57 Å, Tl–Ta 9.5 per nm² at 3.06–3.53 Å", "structure": {"cell_A": [[6.164, 0.0, 0.0], [-3.082, 8.505, 0.0], [0.0, 0.0, 38.4]], "symbols": "B Ta B B Ta B B Ta B B Ta B B Ta B B Ta B B Ta B B Ta B B Ta B B Ta B B Ta B B Ta B B Ta B B Ta B B Ta B B Ta B B Ta B B Ta B B Ta B B Ta B B Ta B B Ta B B Ta B B Ta B Tl Tl Tl Tl Tl Tl Tl Tl Tl Tl Tl Tl Tl Tl Tl Tl Tl Tl Tl Tl Tl Tl Tl Tl Tl", "substrate_atoms": 72, "positions_from_the_learned_potential_A": [[0.0, 1.84, 6.81], [1.54, 0.06, 7.21], [1.54, 2.49, 7.08], [1.54, 3.59, 8.85], [0.0, 1.77, 9.2], [0.0, 4.18, 9.53], [1.54, 1.07, 10.92], [1.54, 3.48, 11.26], [0.0, 1.63, 11.61], [-0.0, 2.75, 13.0], [1.54, 0.9, 13.34], [1.54, 3.31, 13.69], [-0.0, 0.19, 15.08], [0.0, 2.6, 15.4], [1.54, 0.78, 15.76], [1.54, 1.88, 17.33], [-0.0, 0.05, 17.4], [0.0, 2.48, 17.8], [-1.54, 6.09, 6.81], [0.0, 4.31, 7.21], [0.0, 6.74, 7.08], [0.0, 7.84, 8.85], [-1.54, 6.02, 9.2], [-1.54, 8.43, 9.53], [0.0, 5.32, 10.92], [0.0, 7.73, 11.26], [-1.54, 5.88, 11.61], [-1.54, 7.0, 13.0], [-0.0, 5.15, 13.34], [-0.0, 7.56, 13.69], [-1.54, 4.45, 15.08], [-1.54, 6.85, 15.4], [-0.0, 5.03, 15.76], [-0.01, 6.13, 17.33], [-1.54, 4.3, 17.4], [-1.54, 6.74, 17.8], [3.08, 1.84, 6.81], [4.62, 0.06, 7.21], [4.62, 2.49, 7.08], [4.62, 3.59, 8.85], [3.08, 1.77, 9.2], [3.08, 4.18, 9.53], [4.62, 1.07, 10.92], [4.62, 3.48, 11.26], [3.08, 1.63, 11.61], [3.08, 2.75, 13.0], [4.62, 0.9, 13.34], [4.62, 3.31, 13.69], [3.08, 0.19, 15.08], [3.08, 2.6, 15.4], [4.62, 0.78, 15.76], [4.62, 1.88, 17.32], [3.08, 0.05, 17.41], [3.08, 2.5, 17.79], [1.54, 6.09, 6.81], [3.08, 4.31, 7.21], [3.08, 6.74, 7.08], [3.08, 7.84, 8.85], [1.54, 6.02, 9.2], [1.54, 8.43, 9.53], [3.08, 5.32, 10.92], [3.08, 7.73, 11.26], [1.54, 5.88, 11.61], [1.54, 7.0, 13.0], [3.08, 5.15, 13.34], [3.08, 7.56, 13.69], [1.54, 4.45, 15.08], [1.54, 6.85, 15.4], [3.08, 5.03, 15.76], [3.08, 6.13, 17.34], [1.54, 4.31, 17.4], [1.54, 6.73, 17.78], [-2.04, 5.72, 31.59], [-0.89, 4.02, 28.76], [-2.04, 5.73, 25.98], [-0.8, 4.02, 23.16], [3.81, 5.04, 20.24], [1.05, 0.62, 31.59], [-0.89, 7.43, 28.76], [1.04, 0.62, 25.98], [-0.82, 7.41, 23.1], [-2.1, 8.42, 20.27], [1.05, 7.42, 31.59], [2.19, 5.72, 28.76], [1.04, 7.43, 25.98], [2.31, 5.7, 23.12], [0.88, 6.76, 20.27], [1.05, 4.02, 31.59], [2.19, 2.32, 28.76], [1.04, 4.03, 25.98], [2.26, 2.31, 23.1], [0.72, 3.35, 20.28], [4.13, 2.32, 31.59], [5.27, 0.62, 28.76], [4.12, 2.32, 25.98], [5.34, 0.6, 23.18], [4.01, 1.62, 20.19]], "relaxed_positions_A": [[0.0, 1.84, 6.81], [1.54, 0.06, 7.21], [1.54, 2.49, 7.08], [1.54, 3.59, 8.85], [0.0, 1.77, 9.2], [0.0, 4.18, 9.53], [1.54, 1.07, 10.92], [1.54, 3.48, 11.26], [0.0, 1.63, 11.61], [0.0, 2.75, 13.0], [1.55, 0.91, 13.34], [1.55, 3.32, 13.69], [0.01, 0.22, 15.09], [0.01, 2.63, 15.4], [1.55, 0.8, 15.77], [1.55, 1.91, 17.35], [0.01, 0.08, 17.42], [0.01, 2.51, 17.81], [-1.54, 6.09, 6.81], [0.0, 4.31, 7.21], [0.0, 6.74, 7.08], [0.0, 7.84, 8.85], [-1.54, 6.02, 9.2], [-1.54, 8.43, 9.53], [0.0, 5.32, 10.92], [0.0, 7.73, 11.26], [-1.54, 5.88, 11.61], [-1.54, 7.0, 13.0], [0.01, 5.16, 13.33], [0.0, 7.57, 13.69], [-1.53, 4.47, 15.09], [-1.53, 6.88, 15.41], [0.01, 5.06, 15.77], [0.0, 6.16, 17.35], [-1.53, 4.33, 17.41], [-1.53, 6.77, 17.81], [3.08, 1.84, 6.81], [4.62, 0.06, 7.21], [4.62, 2.49, 7.08], [4.62, 3.59, 8.85], [3.08, 1.77, 9.2], [3.08, 4.18, 9.53], [4.62, 1.07, 10.92], [4.62, 3.48, 11.26], [3.08, 1.63, 11.61], [3.08, 2.75, 13.0], [4.63, 0.91, 13.34], [4.63, 3.32, 13.69], [3.09, 0.22, 15.09], [3.09, 2.63, 15.4], [4.63, 0.8, 15.77], [4.63, 1.91, 17.34], [3.09, 0.08, 17.42], [3.09, 2.51, 17.81], [1.54, 6.09, 6.81], [3.08, 4.31, 7.21], [3.08, 6.74, 7.08], [3.08, 7.84, 8.85], [1.54, 6.02, 9.2], [1.54, 8.43, 9.53], [3.08, 5.32, 10.92], [3.08, 7.73, 11.26], [1.54, 5.88, 11.61], [1.54, 7.0, 13.0], [3.09, 5.16, 13.34], [3.09, 7.57, 13.69], [1.55, 4.47, 15.09], [1.55, 6.88, 15.4], [3.09, 5.06, 15.77], [3.09, 6.16, 17.36], [1.55, 4.34, 17.42], [1.55, 6.76, 17.82], [-1.93, 5.57, 31.51], [-0.79, 3.87, 28.68], [-1.94, 5.58, 25.9], [-0.82, 3.92, 23.13], [3.82, 5.11, 20.29], [1.15, 0.47, 31.51], [-0.79, 7.28, 28.68], [1.14, 0.47, 25.9], [-0.85, 7.34, 23.12], [-2.03, 8.49, 20.3], [1.15, 7.27, 31.51], [2.29, 5.57, 28.68], [1.14, 7.28, 25.9], [2.26, 5.67, 23.15], [0.97, 6.87, 20.31], [1.15, 3.87, 31.51], [2.29, 2.17, 28.68], [1.14, 3.88, 25.9], [2.2, 2.25, 23.06], [0.69, 3.46, 20.28], [4.23, 2.17, 31.51], [5.37, 0.47, 28.68], [4.23, 2.17, 25.9], [5.31, 0.56, 23.15], [3.97, 1.7, 20.24]], "largest_force_eV_per_A": 0.028}, "run_times": ["structure search with the learned potential PET-MAD and D3 (97 atoms): 89 s on 16 vCPUs (Intel Xeon).", "r²SCAN+rVV10 relaxation of a slab in our DFT code, 3 runs (25 to 97 atoms): 34 to 235 s each on 16 vCPUs (AMD EPYC, Intel Xeon).", "r²SCAN+rVV10 single point of a slab in our DFT code, 3 runs (25 to 97 atoms): 34 to 170 s each on 16 vCPUs (AMD EPYC, Intel Xeon)."]}